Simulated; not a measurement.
{"formula": "GeSi2H", "space_group": "P-3m1", "property": "relaxed structure and formation energy", "method": {"name": "r²SCAN+rVV10", "program": "dft", "known_error": "On layered crystals in our tests, it missed measured formation enthalpies by 0.08 eV per atom and volumes by 1.9% on average. Its competing phases and elements may have used any of our builds. Put on one zero, their energies agreed within 0.13 meV per atom in nine of ten, but about one magnetic run in fifty ended in another state."}, "notes": ["The hull is built from a list of measured and predicted phases of these elements, in the same method. Most of those were relaxed by a learned potential and then loosely by DFT, which in a few left the potential's cell as it was.", "The formation energy leaves out zero-point energy, which matters with so much hydrogen.", "A label such as Si1 counts that element's sites, in the structure's order.", "The formation energy is relative to diamond Ge, diamond Si and H₂ molecules.", "Our list of phases has no other structure of this formula, so none was compared."], "caution": "Some of these results are doubtful; see the notes after them.", "values": {"formation_energy_eV_per_atom": 0.043, "energy_above_hull_meV_per_atom": 44, "cohesive_energy_eV_per_atom": 3.96, "band_gap_eV": 0.84, "gap_is_direct": false, "least_direct_gap_eV": 0.97, "density_g_per_cm3": 2.91, "volume_Å3_per_atom": 18.53, "magnetic_order": "none", "dimensions_of_bonding": 2, "is_polar": false, "nearest_neighbours_Å": {"Si–H": 1.49, "Si–Si": 2.36, "Ge–Si": 2.4}, "neighbours": {"Ge": "1 Si at 2.40 Å and 3 Ge at 2.41 Å", "Si1": "3 Si at 2.36 Å and 1 Ge at 2.40 Å", "Si2": "1 H at 1.49 Å and 3 Si at 2.36 Å", "H": "1 Si at 1.49 Å"}, "lowest_mixture_of_other_formulas": [{"formula": "Si", "share_of_atoms": 0.5}, {"formula": "H2", "space_group": "I4/mmm", "share_of_atoms": 0.25, "formation_energy_eV_per_atom": -0.004, "structure_is_from": "the Materials Project"}, {"formula": "Ge", "share_of_atoms": 0.25}], "energy_above_that_mixture_meV_per_atom": 44}, "structure": {"cell": {"a": 3.886, "c": 11.332}, "sites": [["Ge", "2d", "1/3", "2/3", 0.0387], ["Si", "2d", "1/3", "2/3", 0.2509], ["Si", "2d", "1/3", "2/3", 0.6841], ["H", "2d", "1/3", "2/3", 0.5523]], "relaxed_in": "r²SCAN+rVV10", "before_relaxation": {"source": "a calculated one, made by putting other elements into a structure from the Materials Project or the Crystallography Open Database and relaxing it with the learned potential PET-OMat", "space_group": "P-3m1", "cell": {"a": 3.931, "c": 12.34}, "sites": [["Ge", "2d", "1/3", "2/3", 0.0357], ["Si", "2d", "1/3", "2/3", 0.2323], ["Si", "2d", "1/3", "2/3", 0.7085], ["H", "2d", "1/3", "2/3", 0.5866]]}}, "notes_on_the_results": {"notes": ["DFT reaches this structure both by itself and after a learned potential has taken the relaxation's first steps. No distortion of lower symmetry was looked for, except any that an order of spins or orbitals brings, so the crystal may be unstable against one.", "The strongest bonds, judged by their lengths, form layers, and the shortest contact between those is H–H at 2.54 Å.", "No moments survive from a start with parallel spins.", "The band gap is indirect, from A to a point near k = (0.43, 0, 0.3). The least direct gap lies at Γ. Here k is in the reciprocal axes of the conventional cell.", "At its size, the gap in r²SCAN+rVV10 is typically 20 to 40% too narrow, by our tests, and can be under half the real one."]}, "run_times": {"relaxation_and_ground_state": ["r²SCAN+rVV10 single point, 2 runs (8 atoms, 72 k-points, spin-polarised): 7 to 8 s each on 4 vCPUs (Intel Xeon).", "r²SCAN+rVV10 relaxation, 3 runs (8 atoms): from 14 s (72 k-points, 7 steps) to 21 s (144 k-points, 10 steps) on 4 vCPUs (Intel Xeon), summing to 51 s.", "r²SCAN+rVV10 relaxation (8 atoms, 400 k-points, 2 steps): 5 s on 16 vCPUs (Intel Xeon).", "r²SCAN+rVV10 single point with band energies (8 atoms, 192 k-points, bands at 117 k-points): 6 s on 16 vCPUs (Intel Xeon).", "r²SCAN+rVV10 single point with band energies, 2 runs (8 atoms, 192 k-points): 9 s (bands at 54 k-points) and 10 s (bands at 36 k-points) on 4 vCPUs (Intel Xeon).", "Together these used 8.6 vCPU-minutes."]}}